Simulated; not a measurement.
{"formula": "V4GaAlN2", "space_group": "P-6m2", "property": "Bader charges", "method": {"name": "r²SCAN, with Bader's analysis of the density", "program": "our DFT code", "known_error": "In our tests on over 100 crystals, our DFT code's and VASP's mean charges of an element differed by 0.01 e in the median, and by about 0.3 e at most, in perchlorates, where our DFT code's match a calculation with all the electrons."}, "notes": ["Sites are numbered by element in the order of the structure's list, and are given only where an element's atoms differ by 0.05 e or more.", "A Bader charge is not an oxidation state: in a salt it's usually smaller, and in an alloy it also counts how the atoms share the space.", "Our own script averages the atoms' charges, and gives any maximum of the density on a bond between two like atoms of a non-metal or metalloid to those atoms.", "Electrons between the atoms, as in an electride, count as an atom's unless the density has a maximum there.", "The remaining notes are on the crystal's structure and ground state.", "r²SCAN can give a metal moments that are too large, or that the real one lacks, and can choose the wrong order."], "caution": "The crystal's structure or ground state is in some doubt; see the notes after the results.", "structure": {"cell": {"a": 2.862, "c": 13.137}, "sites": [["V", "2g", 0, 0, 0.3348], ["V", "2h", "1/3", "2/3", 0.1614], ["Ga", "1a", 0, 0, 0], ["Al", "1d", "1/3", "2/3", 0.5], ["N", "2i", "2/3", "1/3", 0.2478]], "relaxed_in": "r²SCAN", "starting_structure": "a calculated one, made by putting other elements into a structure from the Materials Project or the Crystallography Open Database and relaxing it with the learned potential PET-OMat"}, "values": {"mean_charges_e": {"V": 1.05, "Ga": -0.65, "Al": -0.15, "N": -1.7}, "charges_of_unlike_sites_e": {"V1": 0.92, "V2": 1.18}, "mean_basin_volumes_Å3": {"V": 10.2, "Ga": 17.3, "Al": 15.7, "N": 9.6}}, "ground_state": {"method": "r²SCAN", "program": "our DFT code", "energy_above_hull_meV_per_atom": 46, "magnetic_order": "antiferromagnetic"}, "notes_on_the_results": {"notes": ["The remaining notes are on the crystal's structure and ground state.", "In its magnetic order, a distortion strains the crystal by up to 0.3%, which is averaged out in the structure that is given."]}, "run_times": {"this_property": ["Our DFT code, r²SCAN single point with Bader charges (16 atoms, 648 k-points, spin-polarised): 84 s on 16 vCPUs (AMD EPYC)."]}}